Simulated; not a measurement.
{"case": "Tl in place of Ge or Si at the interface of Ge on Si(110)", "method": "The results below are calculated by density functional theory, and not measured. Each follows the name of its functional. The learned potential PET-MAD relaxed 142 starting structures. From its lowest and displacements of the best, r²SCAN in our DFT code (PAW, 500 eV, Gaussian smearing of 0.1 eV) relaxed 20 to 0.02 eV/Å on a shifted 3×3 k-mesh, and gave the listed sites' values on 9×6. The cell keeps the clean superlattice's size. HSE06, also in our DFT code, ran on the whole cell at r²SCAN's structures. Its value is its difference from r²SCAN on 3×3, added to r²SCAN's. Taking that on 2×2 instead moves the energies and shifts that are given by up to 0.01 eV. Band edges are the bulk crystal's in the same functional, placed in the cell by the potential at its atoms. For the lower density, only each region's lowest site, and any undistorted rival of a distorted one, were relaxed again by r²SCAN in a wider cell, with spin where they had it and values on 4×4. The meshes leave a change of under about 0.03 eV between the densities unresolved. A site has spin only where a moment is given. Nothing has spin–orbit coupling.", "check_against_measurements": "Eight partition energies, of B, P and As between Si or Ge and SiGe and of Be and Zn at junctions on GaAs and InP, were compared with values worked out from measured concentrations, after scaling to the measured alloy where that differed. r²SCAN had the preferred side right in all eight and missed them by 0.05 eV (root mean square), and HSE06 by 0.07 eV, against 0.12 eV for guessing no preference. Arsenic was tested only against Ge, and the values on Si are means over two ordered alloys, of which that with 25% Ge gave P no preference. No measurement tested the segregation energies to the interface itself, the shifts, the offsets, any interstitial, any other dopant or host, or any other sort of junction.", "numerical_checks": "In 13 cases at such junctions, r²SCAN single points in VASP came within 0.02 eV of our DFT code's for one segregation energy each and any shift, and a finer k-mesh moved those by up to 0.02 eV. A longer search found no lower site for that energy. In eight more, with Li, Na, Cu, Br, Tl, Pb, Sc and Cd, r²SCAN in VASP came within 0.03 eV.", "limits": "This is one ordered interface at 0 K, with one dopant atom in each cell. It has no steps, dislocations, vacancies, clusters or second phases, which can dominate a real sample, and nothing tests whether so much of the dopant would dissolve.", "interface": "Calculated figures here are r²SCAN's, unless another method is named. The cell is a coherent (110) superlattice of 27 Å of Si and 29 Å of Ge, in the diamond structure, at r²SCAN's lattice constant of Si (a = 5.444 Å). The Ge is compressed by 4.1% in the plane. In r²SCAN the clean cell has a gap of only 0.04 eV on a k-mesh through Γ, so a small shift of the bands can move charge between the layers. The strained Ge's own valence and conduction bands overlap slightly in r²SCAN. The atoms and the period were relaxed in r²SCAN from the ideal lattice's sites. No intermixed or stepped interface was tried, and there are no dislocations.", "definitions": "The segregation energy is that of the cell with Tl on the lowest site found at the interface, less that with it on the lowest found in one side's interior, both in place of Ge or Si. It is negative where the dopant prefers the interface, which reaches from about 5.0 Å under the boundary to 4.1 Å over it. The boundary is the height at which Si, below, meets Ge. The energies in sites count from that lowest site at the interface. Every cell is neutral and has one dopant, so in an interior too the dopants form a sheet. Its carriers can pass to the other side, 1 to 2 nm away, so that reference isn't a bulk crystal's at a set Fermi level. The shift is the rise that the dopant gives to the bands of Ge against those of Si, from the electrostatic potential at each side's deep atoms, followed along its slope to the boundary. Only one of the cell's two interfaces is doped. An offset is the edge of Ge less that of Si. Tl was also tried as an interstitial, with DFT only where the potential put that near the lowest. Sites that replace different atoms are compared at the chemical potentials that the crystals Si and Ge set.", "dopant_density_in_1e14_per_cm2": 1.59, "segregation_energy_eV": {"from the interior of Si": {"r2SCAN": -0.31, "HSE06": -0.36}, "from the interior of Ge": {"r2SCAN": 0.04, "HSE06": 0.04}}, "band_offset_shift_eV": {"r2SCAN": null, "HSE06": null}, "lowest_site_at_the_interface": {"relaxed_in": "r2SCAN", "place": "the second atomic layer of Ge", "sort": "in place of Ge", "height_over_the_boundary_A": 3.0, "neighbours": "4 Ge at 2.56 to 2.58 Å", "replaces_atom": 91}, "partition_energy_eV": {"inside Ge less inside Si": {"r2SCAN": -0.35, "HSE06": -0.4}}, "band_offsets_eV": {"r2SCAN": {"clean": {"valence": 0.85, "conduction": 0.02}}, "HSE06": {"clean": {"valence": 0.9, "conduction": -0.02}}}, "at_a_lower_density_in_r2SCAN": {"dopant_density_in_1e14_per_cm2": 0.8, "segregation_energy_eV": {"from the interior of Si": -0.28, "from the interior of Ge": 0.01}, "band_offset_shift_eV": null, "neighbours_at_the_interface": "4 Ge at 2.55 to 2.56 Å"}, "sites": [{"relaxed_in": "r2SCAN", "place": "the interior of Si", "sort": "in place of Si", "height_over_the_boundary_A": -14.4, "neighbours": "4 Si at 2.54 to 2.57 Å", "replaces_atom": 37, "counts_as_the_interface": false, "energy_eV": {"r2SCAN": 0.31, "HSE06": 0.36}}, {"relaxed_in": "r2SCAN", "place": "the fifth atomic layer of Si", "sort": "in place of Si", "height_over_the_boundary_A": -8.7, "neighbours": "4 Si at 2.54 to 2.57 Å", "replaces_atom": 55, "counts_as_the_interface": false, "energy_eV": {"r2SCAN": 0.3}}, {"relaxed_in": "r2SCAN", "place": "the third atomic layer of Si", "sort": "in place of Si", "height_over_the_boundary_A": -4.8, "neighbours": "4 Si at 2.54 to 2.57 Å", "replaces_atom": 67, "counts_as_the_interface": true, "energy_eV": {"r2SCAN": 0.26}, "band_offset_shift_eV": {"r2SCAN": null}}, {"relaxed_in": "r2SCAN", "place": "the second atomic layer of Si", "sort": "in place of Si", "height_over_the_boundary_A": -2.9, "neighbours": "4 Si at 2.53 to 2.56 Å", "replaces_atom": 73, "counts_as_the_interface": true, "energy_eV": {"r2SCAN": 0.25}, "band_offset_shift_eV": {"r2SCAN": null}}, {"relaxed_in": "r2SCAN", "place": "the first atomic layer of Si", "sort": "in place of Si", "height_over_the_boundary_A": -1.0, "neighbours": "3 Si at 2.53 to 2.54 Å and 1 Ge at 2.58 Å", "replaces_atom": 79, "counts_as_the_interface": true, "energy_eV": {"r2SCAN": 0.17}, "band_offset_shift_eV": {"r2SCAN": null}}, {"relaxed_in": "r2SCAN", "place": "the first atomic layer of Ge", "sort": "in place of Ge", "height_over_the_boundary_A": 1.0, "neighbours": "1 Si at 2.52 Å and 3 Ge at 2.57 to 2.59 Å", "replaces_atom": 85, "counts_as_the_interface": true, "energy_eV": {"r2SCAN": 0.05, "HSE06": 0.05}, "band_offset_shift_eV": {"r2SCAN": null, "HSE06": null}}, {"relaxed_in": "r2SCAN", "place": "the second atomic layer of Ge", "sort": "in place of Ge", "height_over_the_boundary_A": 3.0, "neighbours": "4 Ge at 2.56 to 2.58 Å", "replaces_atom": 91, "counts_as_the_interface": true, "energy_eV": {"r2SCAN": 0.0, "HSE06": 0.0}, "band_offset_shift_eV": {"r2SCAN": null, "HSE06": null}}, {"relaxed_in": "r2SCAN", "place": "the interior of Ge", "sort": "in place of Ge", "height_over_the_boundary_A": 13.3, "neighbours": "4 Ge at 2.56 to 2.57 Å", "replaces_atom": 121, "counts_as_the_interface": false, "energy_eV": {"r2SCAN": -0.04, "HSE06": -0.04}}], "change_in_an_electrons_potential_energy": {"about": "In r²SCAN, with the dopant on that lowest site: the median over the other atoms in slices of 4 Å, against the deep atoms of Si.", "height_over_the_boundary_A": [-25, -21, -17, -13, -10, -6, -2, 2, 6, 10, 14, 18, 23, 27], "eV": [-0.09, -0.07, -0.04, 0.0, 0.04, 0.08, 0.13, 0.1, 0.04, -0.04, -0.1, -0.12, -0.13, -0.12]}, "why_null": ["For r²SCAN's shift, HSE06's shift, the lower density's shift and a shift in sites: the doped cell has a partly filled band or bent bands, so that the shift depends on where it's read."], "structures": {"about": "Cartesian positions in Å, both relaxed in r²SCAN. The doped one has the lowest site at the interface, and began from PET-MAD's relaxed structure. Atoms count from 1.", "cell": [[6.668, 0.0, 0.0], [0.0, 9.4299, 0.0], [0.0, 0.0, 55.6069]], "boundary_z": 26.69, "clean": ["Si -0.008 0.008 0.714", "Si 2.214 3.151 0.714", "Si 4.436 6.295 0.714", "Si 4.455 8.639 0.714", "Si 0.010 2.352 0.714", "Si 2.232 5.495 0.714", "Si 1.113 8.643 2.623", "Si 3.336 2.357 2.623", "Si 5.559 5.500 2.623", "Si 3.331 0.003 2.623", "Si 5.554 3.147 2.623", "Si 1.109 6.290 2.623", "Si 4.445 8.645 4.545", "Si -0.001 2.358 4.545", "Si 2.222 5.502 4.545", "Si -0.001 0.001 4.545", "Si 2.222 3.145 4.545", "Si 4.444 6.288 4.545", "Si 3.334 0.001 6.469", "Si 5.557 3.144 6.469", "Si 1.111 6.287 6.470", "Si 1.111 8.645 6.469", "Si 3.333 2.359 6.469", "Si 5.556 5.502 6.469", "Si -0.001 0.000 8.394", "Si 2.222 3.144 8.394", "Si 4.445 6.287 8.394", "Si 4.444 8.645 8.394", "Si -0.001 2.358 8.394", "Si 2.222 5.501 8.394", "Si 1.110 8.644 10.318", "Si 3.333 2.358 10.318", "Si 5.556 5.501 10.318", "Si 3.333 0.000 10.319", "Si 5.556 3.143 10.319", "Si 1.111 6.287 10.319", "Si 4.444 8.644 12.243", "Si -0.001 2.357 12.243", "Si 2.222 5.501 12.243", "Si 0.000 0.000 12.243", "Si 2.223 3.144 12.243", "Si 4.445 6.287 12.243", "Si 3.333 0.000 14.168", "Si 5.556 3.143 14.168", "Si 1.110 6.286 14.168", "Si 1.110 8.644 14.168", "Si 3.332 2.357 14.168", "Si 5.555 5.501 14.168", "Si -0.001 0.000 16.092", "Si 2.222 3.143 16.092", "Si 4.445 6.287 16.092", "Si 4.444 8.644 16.092", "Si -0.001 2.357 16.092", "Si 2.222 5.501 16.092", "Si 1.110 8.644 18.017", "Si 3.333 2.357 18.017", "Si 5.555 5.500 18.017", "Si 3.333 0.000 18.017", "Si 5.556 3.143 18.016", "Si 1.111 6.286 18.017", "Si 4.444 8.644 19.941", "Si -0.001 2.357 19.941", "Si 2.221 5.500 19.941", "Si -0.001 -0.001 19.941", "Si 2.222 3.143 19.941", "Si 4.444 6.286 19.941", "Si 3.334 0.000 21.865", "Si 5.556 3.143 21.866", "Si 1.110 6.287 21.866", "Si 1.111 8.644 21.865", "Si 3.334 2.357 21.865", "Si 5.556 5.500 21.865", "Si -0.004 0.001 23.787", "Si 2.219 3.144 23.787", "Si 4.442 6.288 23.787", "Si 4.447 8.641 23.787", "Si 0.001 2.354 23.787", "Si 2.224 5.498 23.788", "Si 1.119 8.637 25.697", "Si 3.342 2.350 25.696", "Si 5.565 5.492 25.696", "Si 3.324 0.006 25.696", "Si 5.546 3.148 25.696", "Si 1.101 6.293 25.696", "Ge 4.414 8.664 27.679", "Ge -0.031 2.378 27.678", "Ge 2.192 5.520 27.678", "Ge 0.029 -0.022 27.678", "Ge 2.251 3.121 27.678", "Ge 4.474 6.265 27.678", "Ge 3.356 -0.017 29.737", "Ge 5.579 3.126 29.737", "Ge 1.133 6.270 29.737", "Ge 1.086 8.660 29.737", "Ge 3.309 2.374 29.737", "Ge 5.531 5.516 29.737", "Ge 0.020 -0.015 31.788", "Ge 2.242 3.128 31.788", "Ge 4.465 6.271 31.787", "Ge 4.422 8.659 31.788", "Ge -0.024 2.372 31.788", "Ge 2.199 5.515 31.788", "Ge 1.089 8.659 33.836", "Ge 3.311 2.373 33.836", "Ge 5.534 5.515 33.836", "Ge 3.354 -0.014 33.837", "Ge 5.576 3.128 33.837", "Ge 1.131 6.272 33.836", "Ge 4.422 8.659 35.885", "Ge -0.023 2.372 35.886", "Ge 2.199 5.515 35.885", "Ge 0.019 -0.015 35.885", "Ge 2.242 3.128 35.885", "Ge 4.465 6.272 35.885", "Ge 3.354 -0.015 37.935", "Ge 5.577 3.128 37.935", "Ge 1.131 6.272 37.934", "Ge 1.089 8.659 37.934", "Ge 3.311 2.372 37.935", "Ge 5.533 5.516 37.934", "Ge 0.020 -0.015 39.984", "Ge 2.243 3.128 39.984", "Ge 4.465 6.272 39.984", "Ge 4.423 8.659 39.984", "Ge -0.023 2.372 39.984", "Ge 2.199 5.515 39.984", "Ge 1.089 8.659 42.033", "Ge 3.311 2.372 42.033", "Ge 5.534 5.515 42.033", "Ge 3.354 -0.015 42.033", "Ge 5.577 3.128 42.033", "Ge 1.131 6.272 42.033", "Ge 4.423 8.659 44.082", "Ge -0.022 2.372 44.082", "Ge 2.200 5.516 44.082", "Ge 0.021 -0.015 44.083", "Ge 2.243 3.128 44.082", "Ge 4.466 6.272 44.082", "Ge 3.355 -0.015 46.131", "Ge 5.578 3.128 46.132", "Ge 1.132 6.272 46.132", "Ge 1.090 8.659 46.132", "Ge 3.312 2.372 46.131", "Ge 5.534 5.515 46.131", "Ge 0.022 -0.014 48.181", "Ge 2.244 3.128 48.180", "Ge 4.466 6.272 48.180", "Ge 4.424 8.659 48.180", "Ge -0.021 2.373 48.180", "Ge 2.201 5.516 48.180", "Ge 1.091 8.659 50.229", "Ge 3.313 2.373 50.229", "Ge 5.535 5.516 50.229", "Ge 3.356 -0.015 50.229", "Ge 5.579 3.128 50.229", "Ge 1.133 6.271 50.229", "Ge 4.422 8.661 52.279", "Ge -0.023 2.374 52.279", "Ge 2.199 5.518 52.279", "Ge 0.024 -0.016 52.279", "Ge 2.247 3.127 52.279", "Ge 4.469 6.270 52.279", "Ge 3.365 -0.020 54.339", "Ge 5.587 3.122 54.339", "Ge 1.142 6.266 54.339", "Ge 1.082 8.665 54.339", "Ge 3.305 2.379 54.339", "Ge 5.527 5.522 54.339"], "doped": ["Si -0.010 0.007 0.709", "Si 2.212 3.151 0.709", "Si 4.435 6.294 0.709", "Si 4.456 8.637 0.709", "Si 0.010 2.350 0.709", "Si 2.233 5.493 0.709", "Si 1.114 8.641 2.613", "Si 3.337 2.355 2.613", "Si 5.560 5.498 2.613", "Si 3.330 0.002 2.613", "Si 5.553 3.145 2.613", "Si 1.108 6.289 2.613", "Si 4.446 8.643 4.529", "Si 0.001 2.356 4.530", "Si 2.223 5.500 4.530", "Si -0.001 0.000 4.530", "Si 2.222 3.144 4.530", "Si 4.444 6.287 4.530", "Si 3.333 0.000 6.449", "Si 5.556 3.143 6.450", "Si 1.110 6.287 6.450", "Si 1.112 8.643 6.449", "Si 3.334 2.357 6.450", "Si 5.557 5.500 6.450", "Si -0.001 0.000 8.369", "Si 2.222 3.143 8.370", "Si 4.444 6.286 8.370", "Si 4.446 8.643 8.368", "Si 0.000 2.356 8.370", "Si 2.223 5.500 8.370", "Si 1.112 8.643 10.288", "Si 3.334 2.357 10.290", "Si 5.557 5.500 10.290", "Si 3.333 0.000 10.287", "Si 5.556 3.143 10.290", "Si 1.111 6.287 10.290", "Si 4.446 8.643 12.205", "Si 0.000 2.356 12.210", "Si 2.223 5.500 12.210", "Si -0.001 0.000 12.208", "Si 2.222 3.143 12.211", "Si 4.445 6.286 12.210", "Si 3.333 0.000 14.124", "Si 5.556 3.143 14.131", "Si 1.111 6.286 14.131", "Si 1.112 8.643 14.127", "Si 3.334 2.357 14.131", "Si 5.557 5.499 14.131", "Si 0.000 0.000 16.047", "Si 2.222 3.144 16.053", "Si 4.445 6.286 16.051", "Si 4.446 8.643 16.040", "Si 0.000 2.356 16.052", "Si 2.223 5.500 16.052", "Si 1.113 8.643 17.966", "Si 3.334 2.357 17.974", "Si 5.557 5.499 17.973", "Si 3.333 0.000 17.956", "Si 5.557 3.142 17.974", "Si 1.110 6.286 17.973", "Si 4.447 8.643 19.869", "Si 0.000 2.356 19.896", "Si 2.222 5.499 19.895", "Si 0.000 -0.001 19.886", "Si 2.222 3.143 19.897", "Si 4.445 6.286 19.894", "Si 3.334 0.000 21.779", "Si 5.555 3.144 21.819", "Si 1.111 6.285 21.818", "Si 1.116 8.640 21.804", "Si 3.334 2.357 21.820", "Si 5.556 5.500 21.818", "Si -0.003 0.000 23.718", "Si 2.219 3.146 23.745", "Si 4.442 6.288 23.739", "Si 4.452 8.643 23.682", "Si 0.004 2.348 23.735", "Si 2.225 5.500 23.741", "Si 1.131 8.650 25.622", "Si 3.338 2.353 25.659", "Si 5.573 5.469 25.639", "Si 3.325 0.007 25.565", "Si 5.549 3.132 25.647", "Si 1.095 6.311 25.642", "Ge 4.426 8.634 27.489", "Ge -0.046 2.375 27.651", "Ge 2.181 5.562 27.634", "Ge 0.017 -0.036 27.603", "Ge 2.235 3.157 27.640", "Ge 4.493 6.243 27.618", "Tl 3.407 -0.071 29.726", "Ge 5.569 3.132 29.724", "Ge 1.139 6.281 29.723", "Ge 0.928 8.661 29.722", "Ge 3.267 2.503 29.724", "Ge 5.525 5.537 29.723", "Ge 0.003 -0.033 31.832", "Ge 2.226 3.161 31.798", "Ge 4.485 6.251 31.820", "Ge 4.425 8.633 31.966", "Ge -0.038 2.368 31.787", "Ge 2.189 5.557 31.807", "Ge 1.097 8.679 33.884", "Ge 3.305 2.374 33.847", "Ge 5.541 5.487 33.868", "Ge 3.359 -0.018 33.961", "Ge 5.582 3.103 33.861", "Ge 1.124 6.292 33.865", "Ge 4.428 8.658 35.987", "Ge -0.021 2.364 35.918", "Ge 2.198 5.520 35.910", "Ge 0.022 -0.020 35.935", "Ge 2.242 3.130 35.902", "Ge 4.466 6.268 35.910", "Ge 3.356 -0.014 38.013", "Ge 5.576 3.127 37.963", "Ge 1.132 6.270 37.963", "Ge 1.095 8.657 37.979", "Ge 3.310 2.374 37.958", "Ge 5.534 5.515 37.961", "Ge 0.022 -0.016 40.022", "Ge 2.243 3.129 40.008", "Ge 4.466 6.271 40.011", "Ge 4.427 8.658 40.046", "Ge -0.022 2.372 40.011", "Ge 2.200 5.516 40.012", "Ge 1.092 8.660 42.067", "Ge 3.312 2.373 42.057", "Ge 5.535 5.515 42.058", "Ge 3.355 -0.014 42.081", "Ge 5.578 3.128 42.058", "Ge 1.132 6.272 42.058", "Ge 4.426 8.658 44.120", "Ge -0.021 2.372 44.105", "Ge 2.201 5.516 44.105", "Ge 0.021 -0.015 44.111", "Ge 2.243 3.130 44.103", "Ge 4.466 6.271 44.104", "Ge 3.355 -0.014 46.160", "Ge 5.578 3.129 46.150", "Ge 1.132 6.273 46.150", "Ge 1.091 8.659 46.154", "Ge 3.313 2.373 46.149", "Ge 5.536 5.515 46.150", "Ge 0.021 -0.014 48.198", "Ge 2.244 3.129 48.194", "Ge 4.466 6.272 48.195", "Ge 4.425 8.659 48.201", "Ge -0.021 2.373 48.195", "Ge 2.202 5.516 48.195", "Ge 1.091 8.659 50.241", "Ge 3.313 2.373 50.238", "Ge 5.536 5.516 50.239", "Ge 3.355 -0.014 50.242", "Ge 5.578 3.129 50.239", "Ge 1.132 6.272 50.239", "Ge 4.423 8.660 52.286", "Ge -0.023 2.374 52.284", "Ge 2.200 5.517 52.284", "Ge 0.023 -0.016 52.285", "Ge 2.246 3.128 52.284", "Ge 4.468 6.271 52.284", "Ge 3.363 -0.020 54.340", "Ge 5.586 3.123 54.338", "Ge 1.140 6.266 54.338", "Ge 1.083 8.665 54.339", "Ge 3.305 2.378 54.338", "Ge 5.528 5.521 54.338"]}, "run_times": ["r²SCAN relaxation in our DFT code, 21 runs (168 atoms): 146 to 553 s each on 16 vCPUs (AMD EPYC).", "search of the dopant's sites with the learned potential PET-MAD (168 atoms): 393 s on 16 vCPUs (AMD EPYC).", "r²SCAN single point in our DFT code, 20 runs (2 to 168 atoms): 4 to 361 s each on 16 vCPUs (AMD EPYC, Intel Xeon).", "r²SCAN single point in our DFT code, 13 runs (168 to 336 atoms): 218 to 716 s each on 32 vCPUs (AMD EPYC, Intel Xeon).", "HSE06 single point in our DFT code, 5 runs (168 atoms): 224 to 337 s each on 60 vCPUs (AMD EPYC, Intel Xeon).", "HSE06 single point in our DFT code, 2 runs (2 atoms): 7 to 10 s each on 16 vCPUs (AMD EPYC).", "HSE06 single point in our DFT code, 5 runs (168 atoms): 98 to 142 s each on 32 vCPUs (AMD EPYC).", "r²SCAN relaxation in our DFT code, 4 runs (336 atoms): 156 to 333 s each on 32 vCPUs (AMD EPYC).", "r²SCAN band edges of a bulk crystal in our DFT code, 4 runs (2 atoms): 4 to 11 s each on 16 vCPUs (AMD EPYC).", "HSE06 band edges of a bulk crystal in our DFT code, 2 runs (2 atoms): 6 to 9 s each on 16 vCPUs (AMD EPYC)."]}